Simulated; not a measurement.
{"formula": "Ba2V4Te3O18", "space_group": "C2/c", "property": "relaxed structure and ground state", "method": {"name": "revPBE", "program": "dft", "in_general": "The crystal is relaxed with density functional theory in a plane-wave PAW code, using revPBE, a GGA functional, with spin. DFT starts from a learned potential's guess (PET-MAD or PET-OMat) where that lies near the starting structure, and from the starting structure too where the guess goes far. A few collinear magnetic orders are tried wherever a moment survives, and the relaxation keeps the starting symmetry unless such an order lowers it. All this is at 0 K, for perfectly ordered crystals, without zero-point energy, spin–orbit coupling, a Hubbard U or long-range dispersion forces."}, "structure": {"cell": {"a": 21.099, "b": 6.022, "c": 15.311, "beta": 100.48}, "sites": [["Ba", "8f", 0.1707, 0.1076, 0.2978], ["V", "8f", 0.0246, 0.1987, 0.118], ["V", "8f", 0.2288, 0.064, 0.0976], ["Te", "4e", 0, 0.7262, 0.25], ["Te", "8f", 0.1156, 0.3671, 0.9618], ["O", "8f", 0.0445, 0.1918, 1.0103], ["O", "8f", 0.042, 0.0637, 0.685], ["O", "8f", 0.0499, 0.3006, 0.3855], ["O", "8f", 0.0761, 0.3738, 0.1765], ["O", "8f", 0.0877, 0.2355, 0.8471], ["O", "8f", 0.1762, 0.1156, 0.989], ["O", "8f", 0.1984, 0.1319, 0.6538], ["O", "8f", 0.1927, 0.4682, 0.4105], ["O", "8f", 0.2311, 0.2948, 0.1587]], "relaxed_in": "revPBE", "starting_structure": "a measured one from the Crystallography Open Database", "before_relaxation": {"space_group": "C2/c", "cell": {"a": 19.81, "b": 5.619, "c": 14.817, "beta": 98.87}, "sites": [["Ba", "8f", 0.164, 0.0646, 0.2953], ["V", "8f", 0.0176, 0.0934, 0.1012], ["V", "8f", 0.2258, 0.0166, 0.0868], ["Te", "4e", 0, 0.6253, 0.25], ["Te", "8f", 0.1101, 0.3997, 0.9691], ["O", "8f", 0.0253, 0.1855, 0.9816], ["O", "8f", 0.0456, 0.155, 0.6861], ["O", "8f", 0.0528, 0.2106, 0.3734], ["O", "8f", 0.0802, 0.2718, 0.1486], ["O", "8f", 0.0906, 0.3262, 0.8438], ["O", "8f", 0.1667, 0.1241, 0.9864], ["O", "8f", 0.1944, 0.2002, 0.6409], ["O", "8f", 0.1944, 0.4144, 0.4371], ["O", "8f", 0.237, 0.2387, 0.1606]]}}, "values": {"volume_Å3_per_atom": 17.71, "density_g_per_cm3": 3.99, "formation_energy_eV_per_atom": -1.982, "band_gap_eV": 2.91, "least_direct_gap_eV": 2.97, "magnetic_order": "none"}, "measured": ["The calculation began from the structure of COD 1560485 (Liang et al., Journal of Solid State Chemistry, 2017, doi:10.1016/j.jssc.2017.02.016)."], "notes_on_the_results": {"notes": ["Relaxed Ba₂V₄Te₃O₁₈: space group C2/c, 54 atoms in the primitive cell, 17.71 Å³ per atom, 3.99 g/cm³", "Neighbours: Ba has 10 O at 2.76 to 3.30 Å. V1 and V2 have 4 O at 1.66 to 1.88 Å [VO₄ tetrahedron, uneven bonds, angles 101 to 116°]. Te1 has 4 O (2 at 1.92 and 2 at 2.17 Å, the nearest two 98° apart). Te2 has 4 O at 1.92 to 2.17 Å. O1 has 1 V at 1.78 Å and 1 Te at 2.08 Å (V–O–Te 129°). O2 and O6 have 1 V at 1.85 to 1.88 Å, 1 Te at 1.92 to 1.98 Å (V–O–Te 125 to 141°) and 1 Ba at 3.12 to 3.20 Å. O3 has 1 V at 1.68 Å and 1 Ba at 3.30 Å. O4 has 1 V at 1.66 Å and 1 Ba at 2.94 Å. O5 has 2 Te at 1.92 and 2.17 Å (132° apart) and 1 Ba at 2.90 Å. O7 has 1 V at 1.66 Å and 2 Ba at 2.79 and 3.15 Å. O8 has 1 V at 1.78 Å, 1 Te at 2.17 Å (V–O–Te 130°) and 1 Ba at 2.76 Å. O9 has 1 V at 1.67 Å and 2 Ba at 2.79 and 2.90 Å. The shortest Ba–V distance is 3.51 Å and V–V 3.97 Å.", "DFT ends in this structure both from the starting structure and from a learned potential's guess.", "Formation energy: −1.982 eV per atom, from bcc Ba (space group Im-3m), bcc V (space group Im-3m), trigonal Te (space group P3_121) and O₂ molecules.", "Magnetism: no moments survive from a start with parallel spins.", "Band gap (revPBE): 2.91 eV, indirect, from the zone-boundary point k = (0.5, 0.5, −0.5) to a point near k = (0, 0.15, 0). The least direct gap is 2.97 eV, at the zone-boundary point k = (0.5, 0.5, 0). Here k is in the reciprocal axes of the conventional cell."]}, "run_times": {"this_calculation": ["The learned potential PET-OMat, first guess at the structure, which DFT may not use (54 atoms): 11 s on 4 vCPUs (Intel Xeon).", "revPBE single point, 3 runs (54 atoms): from 18 s (48 k-points) to 31 s (15 k-points, spin-polarised) on 16 vCPUs (AMD EPYC), summing to 79 s.", "revPBE relaxation, 3 runs (54 atoms): from 14 s (10 k-points, 2 steps) to 53 s (15 k-points, 17 steps) on 16 vCPUs, summing to 93 s.", "revPBE single point with band energies, 2 runs (54 atoms, 15 k-points): 28 s (bands at 40 k-points) and 57 s (bands at 37 k-points) on 16 vCPUs.", "Together these used 69 vCPU-minutes."]}}